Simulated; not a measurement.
{"formula": "Ca2NpO5", "space_group": "Cmcm", "property": "effective masses", "method": {"name": "r²SCAN without spin–orbit coupling or phonons, as the bare bands' conductivity masses, averaged over each edge's carriers at 300 K", "program": "The DFT code and BoltzTraP2 26.3.1"}, "notes": ["A carrier's mass is the harmonic mean over directions.", "The distance to the next band is the least at one k-point, among the states within 0.1 eV of the edge.", "The moments are held in their order, which a real crystal may have lost at 300 K. Another order, even of nearly the same energy, can halve or double a heavy mass.", "Values are capped at 50 mₑ. A heavier mass is only rough, and the interpolation's noise can make it far too light.", "In reality an actinide's 5f bands are much changed by spin–orbit coupling and by correlation, which are left out, so the figures for any edge that is made of them are only a rough guide.", "Coordinates of k are in the reciprocal axes of the conventional cell.", "The remaining notes are on the crystal's structure and ground state.", "A partly filled 5f shell has several states in r²SCAN, and a calculation can end in one that is up to 0.1 eV per atom above the lowest, with another gap and another ranking of the magnetic orders.", "The ground state's moments on neptunium are the spins alone, without the orbital moments that spin–orbit coupling brings. The real moments on neptunium, and their order, may be quite different, or they may vanish.", "r²SCAN puts the filled 5f levels of neptunium too high and the empty ones too low, so the real gap may be much wider than r²SCAN's, as it was by 1.5 to 2 eV in our tests of three dioxides.", "With spin–orbit coupling a gap in r²SCAN is usually too narrow, so it needn't be nearer the real one than the gap without.", "r²SCAN can choose the wrong magnetic order, or give one to a crystal that really has none."], "caution": "Some of these results are doubtful; see the notes after them.", "structure": {"cell": {"a": 4.332, "b": 11.271, "c": 10.79}, "sites": [["Ca", "8f", 0, 0.1453, 0.0713], ["Np", "4c", 0, 0.8263, 0.25], ["O", "4c", 0, 0.2828, 0.25], ["O", "8f", 0, 0.0508, 0.6205], ["O", "8f", 0, 0.2892, 0.6033]], "relaxed_in": "r²SCAN", "starting_structure": "a calculated one from the Alexandria database"}, "values": {"electron_mass_mₑ": 5.4, "electron_masses_by_direction_mₑ": {"along a": 1.8, "along b": "over 50", "along c": "over 50"}, "electron_density_of_states_mass_mₑ": 16, "effective_density_of_conduction_states_at_300_K_per_cm3": 1.6e+21, "conduction_bottom_at": "near k = (0.28, 0, 0.5)", "distance_to_the_next_conduction_band_of_its_spin_eV": 0.03, "hole_mass_mₑ": 36, "hole_masses_by_direction_mₑ": {"along a": 12, "along b": "over 50", "along c": "over 50"}, "hole_density_of_states_mass_mₑ": 21, "effective_density_of_valence_states_at_300_K_per_cm3": 2.5e+21, "valence_top_at": "zone-boundary point k = (0.5, 0.5, 0.5)", "distance_to_the_next_valence_band_of_its_spin_eV": 0.76}, "ground_state": {"method": "r²SCAN", "program": "dft", "energy_above_hull_meV_per_atom": 30, "magnetic_order": "antiferromagnetic", "kind_of_order_is_decided_in_this_method": false}, "notes_on_the_results": {"notes": ["Electrons, whose edge lies at a point near k = (0.28, 0, 0.5): 1.82 mₑ along a, 420 along b and 1800 along c, with a harmonic mean of 5.42. Their density-of-states mass, with all bands and valleys, is 16.1 mₑ. At the edge's own wavevector, the next band of its spin lies 0.22 eV higher. Among the states within 0.1 eV of the edge, that vertical distance falls to about 0.03 eV.", "Holes, whose edge lies at the zone-boundary point k = (0.5, 0.5, 0.5): 12.0 mₑ along a, 16000 along b and over 100000 along c, with a harmonic mean of 36.0. Their density-of-states mass, with all bands and valleys, is 21.3 mₑ. At the edge's own wavevector, the next band of its spin lies 1.19 eV lower. Among the states within 0.1 eV of the edge, that vertical distance falls to about 0.76 eV.", "HSE06 puts the valence top at Γ, so the holes' masses may differ from these.", "The gap of these bands, 1.83 eV, is well under HSE06's, 3.88, so their edges may be other states than the real ones, or have other shapes.", "The remaining notes are on the crystal's structure and ground state.", "The crystal lies 30 meV per atom above another structure of this formula, one built by analogy in space group P2_1/c.", "The magnetic order is undecided, since the lowest states are too close to rank with confidence."], "on_the_method": {"known_error": "We have no test on magnets or on bands as narrow as its electrons' and holes', whose masses depend strongly on the functional, and whose real carriers often hop as small polarons."}}, "run_times": {"this_property": ["r²SCAN single point with band energies, 6 runs (16 atoms, 180 k-points, spin-polarised): from 59 s (bands at 2 k-points) to 3.0 min (bands at 320 k-points) on 16 vCPUs (Intel Xeon), summing to 14 min.", "BoltzTraP2, band interpolation and Boltzmann transport (16 atoms, 12 bands, 544 irreducible k-points): 8 s on 4 vCPUs (AMD EPYC).", "Together these used 3.6 vCPU-hours."]}}